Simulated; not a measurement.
{"formula": "TiO2", "space_group": "P3_121", "property": "refractive index and optical absorption", "method": {"name": "r²SCAN by independent particles, moved to HSE06's gap, without excitons, local fields, phonons or spin–orbit coupling", "program": "dft", "known_error": "In our tests on 54 crystals with direct gaps over 1.2 eV, it missed the refractive index measured below the gap by 3% on average, while Abbe numbers were about a quarter too high, and absorption near the edge was often only half the measured."}, "notes": ["The onsets share the error of HSE06's gap. In our tests on 35 oxides of early transition metals to which it gave over 4 eV, HSE06's gap was always wider than the measured one, mostly an edge of absorption, by 1.0 eV on average.", "The remaining notes are on the crystal's structure and ground state.", "In a wide-gap oxide of Ti, V, Nb, Ta, Mo or W, the gap in r²SCAN is typically 0 to 15% below the measured edge of absorption, by our tests."], "caution": "The crystal's structure or ground state is in some doubt; see the notes after the results.", "values": {"refractive_index_at_long_wavelengths": 1.83, "electronic_permittivity": 3.33, "refractive_index_at_589_nm": 1.87, "refractive_index_at_589_nm_by_polarisation": {"across c": 1.87, "along c": 1.88}, "birefringence_at_long_wavelengths": 0.016, "birefringence_at_589_nm": 0.019, "abbe_number": 25, "onset_of_direct_absorption_at_1_per_μm_eV": 5.25, "onset_above_band_gap_eV": 0.01, "onset_of_direct_absorption_at_10_per_μm_eV": 5.45, "direct_absorption_at_589_nm_per_μm": 0, "efficiency_of_an_ideal_solar_cell_0.5_μm_thick_by_direct_absorption_percent": 0.0}, "measured": ["Measured on TiO2 (rutile, P42/mnm): electronic permittivity 7.37 (weighted mean over directions).", "Measured on TiO2 (rutile, P42/mnm): electronic permittivity 7.", "Measured on TiO2 (phase not stated): refractive index 2.584 (single crystal).", "Measured on TiO2 (rutile, P42/mnm): refractive index 2.612 (at 598 nm, in the basal plane, 298 K).", "Measured on TiO2 (tetragonal): refractive index 2.903 (single crystal, at 589 nm, along c).", "Measured on TiO2 (anatase, I41/amd): refractive index 2.55 (in air).", "Measured on TiO2 (rutile, P42/mnm): refractive index 2.58 (at 633 nm, in the basal plane, 298 K).", "Measured on TiO2 (rutile, P42/mnm): refractive index 2.903 (along c, visible light).", "Measured on TiO2 (rutile, P42/mnm): refractive index 2.5 (at 1000 nm, in the basal plane).", "Measured on TiO2 (rutile, P42/mnm): size of the birefringence 0.2869 (at 589 nm, 298 K).", "Measured on TiO2 (rutile, P42/mnm): size of the birefringence 0.2871 (single crystal, at 589 nm, positive uniaxial).", "Measured on TiO2 (rutile, P42/mnm): size of the birefringence 0.28 (at 589 nm)."], "structure": {"cell": {"a": 5.554, "c": 6.05}, "sites": [["Ti", "3a", 0.4653, 0, "1/3"], ["O", "6c", 0.1454, 0.7268, 0.4518]], "relaxed_in": "r²SCAN", "starting_structure": "a calculated one from the Alexandria database"}, "ground_state": {"method": "r²SCAN", "program": "dft", "energy_above_hull_meV_per_atom": 135, "magnetic_order": "none"}, "notes_on_the_results": {"notes": ["Every transition is moved up by 1.19 eV, which makes the least direct gap 5.24 eV, as in HSE06. That is also its band gap.", "The transition across r²SCAN's least direct gap, at A, is allowed: its Kane energy 2|p|²/m is 1.32 eV, as a mean over polarisations (0.00 across c and 4.0 along c).", "The polarisations' onsets lie close together: their spread, from where one reaches 1 per μm to where all do, is 0.08 eV.", "Up to 12 eV, the mean ε₂, smoothed by 0.1 eV, has peaks of 5.5 at 5.7 eV and 4.9 at 8.8 eV.", "The remaining notes are on the crystal's structure and ground state.", "The crystal's relaxation moved far from the starting structure.", "The crystal lies 135 meV per atom above another structure of this formula, a measured one (COD 7206075) in space group I4_1/amd.", "Another structure of this formula, a measured one (COD 9001681) in space group P4_2/mnm, lies 121 meV per atom below the crystal."]}, "run_times": {"this_property": ["HSE06 single point with band energies (9 atoms, 36 k-points, bands at 5 k-points): 14 s on 16 vCPUs (AMD EPYC).", "r²SCAN single point with independent-particle optics (9 atoms, 5×5×5 k-mesh, 84 bands, k·p interpolation between the k-points): 30 s on 4 vCPUs (Intel Xeon).", "r²SCAN single point with independent-particle optics (9 atoms, 5×5×5 k-mesh, 1 k-point for the optics, 33 empty bands): 6 s on 4 vCPUs (AMD EPYC).", "Together these used 6.1 vCPU-minutes."]}}